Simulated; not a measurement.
{"formula": "Ba2CePtO6", "space_group": "Fm-3m", "property": "large polarons", "method": {"name": "r²SCAN, by Fröhlich's model and Feynman's solution of it, from the band masses, the Born charges and the vibrations at Γ", "program": "dft", "known_error": "In our tests on six simple semiconductors and halides, the electrons' coupling lay within 20% of the value that follows from measurements in five (listed by Devreese, arXiv:cond-mat/0004497) and was half of it in CuCl (whose measured phonon we took from memory), and holes, edges of d or f bands and compounds of Pb, Bi or Po weren't tested."}, "notes": ["Spin–orbit coupling is left out. Where an edge is made of the levels of Pt, other than s levels, it can change that carrier's mass severalfold, and the other values change with the mass.", "A semilocal functional puts the empty 4f levels of Ce too low, which tends to make the screening too strong. An electron in those levels may really stay on one atom, which the model leaves out.", "Masses are in electron masses, at the polar phonons' energy from each band edge, and α is the Fröhlich coupling. The model leaves out short-range forces, which can trap a carrier whatever its α.", "The remaining notes are on the crystal's structure and ground state.", "In our tests on compounds of Rh, Ir, Pd, Pt or Au with oxygen or a halogen, the gap in r²SCAN was typically 30 to 50% narrower than HSE06's, which may itself be too wide.", "With spin–orbit coupling a gap in r²SCAN is usually too narrow, so it needn't be nearer the real one than the gap without."], "structure": {"cell": {"a": 8.437}, "sites": [["Ba", "8c", 0.25, 0.25, 0.25], ["Ce", "4a", 0, 0, 0], ["Pt", "4b", 0.5, 0.5, 0.5], ["O", "24e", 0.2615, 0, 0]], "relaxed_in": "r²SCAN", "starting_structure": "a measured one from the Crystallography Open Database"}, "values": {"electron_frohlich_coupling": null, "electron_polaron_binding_meV": null, "electron_polaron_mass_m_e": null, "hole_frohlich_coupling": 2.94, "hole_polaron_binding_meV": 146, "hole_polaron_mass_m_e": null, "mean_longitudinal_polar_phonon_meV": 48}, "ground_state": {"method": "r²SCAN", "program": "dft", "energy_above_hull_meV_per_atom": 0, "magnetic_order": "none"}, "notes_on_the_results": {"notes": ["ε∞ is 6.29 and ε₀ is 20.9, and 1/ε∞ − 1/ε₀, as a mean over directions, is 0.111. The longitudinal polar modes that screen most lie between 15 and 85 meV. One mean stands for them only roughly.", "Electrons, at L: the conductivity mass is 1900, and α uses ⟨√m⟩² = 110. Summed over the polar modes, α is 21.38, and with a mean phonon of 48 meV the length √(ħ/2mω) is 0.8 Å. The polaron is bound by 2450 meV, and its mass is 7300000. The polaron's binding and mass are unsure, since so strongly coupled a carrier may well trap itself and hop, which a large polaron's model doesn't describe. Many carriers would lie further from the edge than the band was followed, so the conductivity mass and the polaron's mass are rough. None of these numbers for the electrons counts as a value, since in r²SCAN another valley at X, or a flat stretch of the band, lies within 0.05 eV of their edge, and the model leaves that out.", "Holes, at X: the conductivity mass is 1.9, and α uses ⟨√m⟩² = 2.2, over 2 bands. Summed over the polar modes, α is 2.94, and with a mean phonon of 48 meV the length √(ħ/2mω) is 6.1 Å. The polaron is bound by 146 meV, and its mass is 5.0. With the band's anisotropy, the coupling adds to the polaron's mass, to first order, as α = 4.62 would in a round band. The bands' mixing, which is left out, would make the polaron heavier. By direction and band, the masses run from about 0.84 to 32 or more, so one mass stands for them only roughly. The conductivity mass and the polaron's mass are unsure, since they depend on how the band is interpolated and averaged between the calculated directions. The band is no ellipsoid, and by a rough estimate its warping could change the polaron's mass by over a fifth. So the polaron's mass counts as no value.", "Each band within 0.12 eV of an edge is calculated out to 0.4 Å⁻¹ from it, and interpolated smoothly between the calculated directions. The conductivity mass is from the carriers' mean squared speed in those bands, by Boltzmann's weights. Their kT is set to two fifths of the phonons' energy, so that a parabolic band's current would be carried at that energy.", "For the coupling and the range of masses, a band is taken as a parabola in each direction, which understates α and the polaron's mass where it flattens further out. Where it doesn't reach the phonons' energy, the parabola is fitted where it comes nearest to that, and is rough. In the coupling, a split-off band counts by its Boltzmann factor at 300 K, or is left out if it's over 0.04 eV away and flat in some direction. A polaron's mass is the conductivity mass times the factor that Feynman's whole solution gives for the ellipsoid that best fits its band."]}, "run_times": {"this_property": ["r²SCAN DFPT Γ-point phonons, permittivity and Born charges with their ground state (10 atoms, 5×5×5 k-mesh, 6×6×6 k-mesh for the field's response in a reduced basis, 10×10×10 k-mesh for the sum of the electric susceptibility): 94 s on 16 vCPUs (AMD EPYC).", "r²SCAN single point with band energies, 4 runs (10 atoms, 4×4×4 k-mesh): from 8 s (bands at 9 k-points) to 31 s (bands at 56 k-points) on 4 vCPUs (Intel Xeon), summing to 68 s.", "Together these used 30 vCPU-minutes."]}}